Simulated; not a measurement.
{"step": "CCHO* + O* → CCO* + OH*", "face": "Mo(111)", "about": "Part of a network of reactions for the thermal atomic layer deposition of Mo on itself. The slab was cut from the crystal at rev-vdW-DF2's lattice (a = 3.149 Å), and is 9.7 Å thick, with its lowest 50% of atoms held. In rev-vdW-DF2 its surface energy is 8% above that of the lowest face that was tried, (110). In rev-vdW-DF2's tests of this slab with Cl, CO and an adatom, a finer k-mesh than the energies' moved an energy of adsorption by up to 0.03 eV (1.5%), a wider cell (where the site was the same) by 0.010 eV (0.6%), and more held layers by 0.06 eV (3.7%), where the percentages are of those energies' mean size.", "method": "Plane-wave PAW DFT in our DFT code. rev-vdW-DF2 made the structures and vibrations, from starts that learned potentials proposed, and r²SCAN+rVV10, optB88-vdW and RPBE are single points on those structures. optB88-vdW is close kin to rev-vdW-DF2, so their agreement shows little, and RPBE has no dispersion, so it binds large fragments too weakly. A star marks what is adsorbed. Each fragment is alone in its cell on a clean face, where a film that grows is crowded and rough. Energies are electronic, with no zero-point energy unless they say so. The slab is Mo84, with its lowest 42 atoms held, in a cell of 1.20 nm² by 25 Å, with a dipole correction. Its k-mesh is 2×2 shifted for structures and 3×3 shifted for energies, which are extrapolated from a Gaussian smearing of 0.2 eV. Each energy had a search for lower electronic states. rev-vdW-DF2's also tested for a magnet, and the other methods have spin only where it found one. Wavenumbers are with the slab held still, so by the reduced mass the stretch of a bond to one of its atoms is too low, by up to about half where that atom is much the lighter. Reactants and products are each at their lowest found, and apart, from runs that aren't among those timed here. Atoms count as bonded within 1.22 times the sum of their covalent radii plus 0.1 Å, and hollows of different stacking aren't told apart.", "search": "The learned potential PET-MAD began 18 scans and 40 guesses with the bonds half made, and refined the lowest, which it also tried at 24 other places. Another learned potential climbed from 32 copies of the lowest tops. DFT tried 2 of the lowest paths, and a lower one may exist. Moves between sites and conformers are taken to be faster than the step. One calculator jumped between all these structures, which is the likely cause of any warning on its trajectory's energy.", "known_errors": ["Against 15 barriers of small molecules on Ru, Rh, Ir and NiAl, derived from measurements (three are those of functionals that match molecular beams, one of them RPBE), the mean absolute error was 0.41 eV (46% of the mean size) in rev-vdW-DF2, 0.50 (55%) in r²SCAN+rVV10, 0.35 (39%) in optB88-vdW and 0.16 (18%) in RPBE. On average rev-vdW-DF2 put the 7 from the gas 0.56 eV (77%) too low, the 5 splittings on the surface 0.29 eV (31%) too low and the 3 recombinations 0.28 eV (22%) too high. In rev-vdW-DF2, 29 differences between them of over 0.2 eV (0.87 on average) were 58% off, and 86% had the right sign. So rev-vdW-DF2 missed our pass mark (0.2 eV and 25%, with differences under 50% off and 85% right in sign). RPBE met it. Trends between faces are barely tested. No measured case had a halogen, a precursor or a large ligand, or was on Mo or a silicide.", "A random 162 steps were searched again on PET-MAD alone, about three times as hard and from another seed. In rev-vdW-DF2 its top was over 0.1 eV lower (about 14% of a typical barrier) in 24, and that much higher in 11. Only 10 of the lower ones were converged saddles that lead to the products, and those were at most 0.5 eV lower.", "As a test of the program alone, VASP made r²SCAN+rVV10 single points on the same structures for 1099 steps of smaller fragments without spin. Its barriers differed from our DFT code's by a mean 0.004 eV (0.6% of their mean size), and by at most 0.03."], "outcome": "The top is a saddle that was converged on DFT's forces, with a negative curvature along its mode. DFT relaxations from its two sides gave the structures before and after it. Those could stop at 0.05 eV/Å, so either may be a shelf and no true minimum.", "top_above_the_reactants_eV": {"rev-vdW-DF2": 1.3, "r²SCAN+rVV10": 1.27, "optB88-vdW": 1.4, "RPBE": 1.23, "range": "0.17 eV, 13% of their mean size (0.13 eV without RPBE)"}, "reaction_energy_eV": {"rev-vdW-DF2": 0.35, "r²SCAN+rVV10": 0.29, "optB88-vdW": 0.42, "RPBE": 0.1, "range": "0.32 eV, 110% of their mean size (0.13 eV without RPBE)", "signs": "agree"}, "rates": {"about": "By transition-state theory, at kT/h over the highest in free energy of the top and the two sides, with no tunnelling, diffusion or count of equivalent paths. Where two fragments meet, a constant is per site, and is to be multiplied by both coverages. The adsorbate's atoms vibrate harmonically on a rigid slab, with imaginary modes and those under 50 cm⁻¹ raised to that, which understates the entropy of what is loosely bound.", "°C": [200, 300, 400], "forward": {"rev-vdW-DF2_zero_point_change_to_the_top_eV": -0.13, "rev-vdW-DF2_prefactor_over_the_top_at_300_°C_per_s": "5.2e+12", "log10_rate_constant_per_s": {"rev-vdW-DF2": [0.3, 2.5, 4.0], "r²SCAN+rVV10": [0.5, 2.7, 4.2], "optB88-vdW": [-0.8, 1.6, 3.2], "RPBE": [0.9, 3.0, 4.5], "range": [1.7, 1.4, 1.3], "range_without_RPBE": [1.3, 1.1, 1.0]}}, "backward": {"rev-vdW-DF2_zero_point_change_to_the_top_eV": -0.11, "rev-vdW-DF2_prefactor_over_the_top_at_300_°C_per_s": "1.7e+12", "log10_rate_constant_per_s": {"rev-vdW-DF2": [3.4, 4.9, 6.0], "r²SCAN+rVV10": [3.0, 4.6, 5.8], "optB88-vdW": [3.0, 4.6, 5.8], "RPBE": [1.4, 3.3, 4.6], "range": [2.0, 1.6, 1.4], "range_without_RPBE": [0.4, 0.3, 0.2]}}}, "in_rev-vdW-DF2": {"apart": {"CCHO*": "C to 4 Mo; C to 1 Mo; O to 2 Mo", "O*": "O to 4 Mo", "CCO*": "C to 4 Mo (×2); O to 1 Mo", "OH*": "O to 2 Mo"}, "along_the_path": {"before": {"eV_against_the_top_on_the_structures_mesh": -0.72, "parting_C2–H3_Å": 1.12, "forming_H3–O5_Å": 2.32, "bonded": "C to 4 Mo (×2); O to 2 Mo (×2)"}, "top": {"eV_against_the_top_on_the_structures_mesh": 0.0, "parting_C2–H3_Å": 1.4, "forming_H3–O5_Å": 1.29, "bonded": "C to 4 Mo (×2); O to 2 Mo (×2)"}, "after": {"eV_against_the_top_on_the_structures_mesh": -0.49, "parting_C2–H3_Å": 2.45, "forming_H3–O5_Å": 0.98, "bonded": "C to 4 Mo (×2); O to 2 Mo (×2)"}}, "at_the_top": {"bonds_to_the_slab_Å": {"C1–Mo(s)": [2.1, 2.15, 2.19, 2.28], "C2–Mo(s)": [2.32, 2.38, 2.6, 2.61], "O4–Mo(s)": [2.15, 2.19], "O5–Mo(s)": [2.03, 2.06]}, "own_bonds_Å": {"C1–C2": 1.46, "C2–H3": 1.4, "C2–O4": 1.41}, "bader_charge_e": -2.66, "bader_charges_e": {"C1": -0.93, "C2": 0.0, "H3": 0.37, "O4": -1.05, "O5": -1.05}, "work_function_eV": {"clean": 4.27, "with_it": 4.45}, "d_band_centre_of_the_bonded_atoms_when_clean_eV": -0.17, "largest_move_of_a_slab_atom_Å": 0.17, "wavenumbers_cm-1": "1465i 224 302 304 352 389 417 491 502 528 620 891 1024 1120 1385", "structure_Å": "C1 0.00 0.00 0.44; C2 -1.18 -0.76 0.84; H3 -0.50 -1.85 1.39; O4 -2.26 0.07 1.25; O5 0.61 -2.48 1.22; Mo(s) -0.63 -0.74 -1.48; Mo(s) 1.16 1.35 -0.68; Mo(s) -1.45 1.72 0.05; Mo(s) 1.80 -1.22 0.12; Mo(s) -3.25 -0.20 -0.63; Mo(s) -2.25 -2.65 0.04; Mo(s) 0.29 -3.25 -0.64"}}, "run_times": ["a search for a fragment's poses with the learned potential PET-MAD (88 atoms): 331 s on 16 vCPUs (AMD EPYC).", "a search for a step's saddles with the learned potential PET-MAD (89 atoms): 878 s on 16 vCPUs (AMD EPYC).", "rev-vdW-DF2 search for a saddle and its ends in our DFT code, with the learned potential PET-MAD choosing the steps (89 atoms): 1,715 s on 16 vCPUs (Intel Xeon).", "rev-vdW-DF2 relaxation of a slab in our DFT code (84 atoms): 71 s on 16 vCPUs (Intel Xeon).", "rev-vdW-DF2 single point on a slab in our DFT code, with a search for lower electronic states, 3 runs (84 to 89 atoms): 55 to 947 s each on 16 vCPUs (AMD EPYC, Intel Xeon).", "r²SCAN+rVV10 single point on a slab in our DFT code, with a search for lower electronic states, 2 runs (84 to 89 atoms): 183 to 205 s each on 16 vCPUs (AMD EPYC).", "optB88-vdW single point on a slab in our DFT code, with a search for lower electronic states, 2 runs (84 to 89 atoms): 81 to 83 s each on 16 vCPUs (AMD EPYC, Intel Xeon).", "RPBE single point on a slab in our DFT code, with a search for lower electronic states, 2 runs (84 to 89 atoms): 168 to 198 s each on 16 vCPUs (Intel Xeon).", "searches for saddles and their ends with a learned potential, and not DFT (89 atoms): 20 s on one shared H100.", "rev-vdW-DF2 force constants of an adsorbate by finite differences in our DFT code (89 atoms): 560 s on 16 vCPUs (AMD EPYC)."]}